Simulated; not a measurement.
{"formula": "CrSnO(BO3)", "space_group": "Pnma", "property": "orbital make-up of the electronic states", "method": {"name": "r²SCAN+U (U = 1 eV on Cr), with Löwdin's projections of the states", "program": "our DFT code", "known_error": "In our tests on eleven compounds of Cr to Ni, VASP's U, which acts on other orbitals than our DFT code's, gave the d states 1 to 9 points more of the valence edge, in one made the lowest empty state another band's, and moved the d states' centre up by up to 0.4 eV and the anion's p down by up to 0.6 in the five where those were compared, while another choice of orbitals often changes a share by 10 to 60% of itself."}, "notes": ["Our DFT code projects the states on free atoms' orbitals, made orthogonal by Löwdin's method, and our own script averages over energy, so counts and shares are approximate.", "A shell's centre is the mean energy of the middle 80% of its filled states, over all its element's atoms, and its marks are the means around their 10% and 90% points. Its count includes its share of the bonds, so a formally empty shell has one too.", "What a shell has below the lowest energy that is counted, as in the 2s bands of N, O and F, is left out, so its count can be short.", "Energies are from the valence-band top, and states are counted down to −12 eV, or −17 for Sn 5s. A shell may have gaps between its marks, so its centre is a mean and needn't be a level. Weight in a distant band can pull a mark far out, and the centre too.", "The U lowers the filled states of the shell that it acts on and raises the empty ones, so these figures depend on its size.", "The shares of the highest filled and the lowest empty state are means over any states that are degenerate with them. Those within 0.3 eV can differ, since a flatter band nearby can outweigh that state.", "The rest of the states lies in shells that aren't named, such as most elements' outer s, or in no orbital, as between the atoms. Most metals' empty p shells aren't projected on, so their neighbours' counts and shares take in part of that weight.", "These states are calculated without spin–orbit coupling, which would split Sn 5p.", "The remaining notes are on the crystal's structure and ground state.", "In our tests on oxides, the gap in r²SCAN with a U missed measured ones by 0.5 eV on average, and was about as often too wide as too narrow.", "r²SCAN+U can choose the wrong magnetic order, or give one to a crystal that really has none."], "values": {"filled_shells": {"Cr 3d": {"electrons_per_atom": 4.1, "centre_eV": -2.83, "lower_mark_eV": -6.5, "upper_mark_eV": -1.0}, "Sn 5s": {"electrons_per_atom": 1.6, "centre_eV": -4.27, "lower_mark_eV": -8.6, "upper_mark_eV": -0.5}, "Sn 5p": {"electrons_per_atom": 1.2, "centre_eV": -3.37, "lower_mark_eV": -6.9, "upper_mark_eV": -0.5}, "B 2p": {"electrons_per_atom": 1.1, "centre_eV": -6.16, "lower_mark_eV": -7.8, "upper_mark_eV": -3.7}, "O 2p": {"electrons_per_atom": 5.0, "centre_eV": -4.58, "lower_mark_eV": -7.8, "upper_mark_eV": -2.1}}, "shares_within_0.3_eV_of_the_valence_band_top_percent": {"O 2p": 35, "Sn 5s": 28, "Sn 5p": 19, "Cr 3d": 16, "B 2p": 1, "the rest": 2}, "shares_within_0.3_eV_of_the_conduction_band_bottom_percent": {"Cr 3d": 58, "Sn 5p": 17, "O 2p": 11, "B 2p": 2, "Sn 5s": 1, "the rest": 11}, "shares_of_the_highest_filled_state_percent": {"O 2p": 38, "Sn 5s": 27, "Sn 5p": 19, "Cr 3d": 14, "B 2p": 1, "the rest": 2}, "shares_of_the_lowest_empty_state_percent": {"Cr 3d": 54, "Sn 5p": 26, "O 2p": 6, "B 2p": 2, "the rest": 11}}, "structure": {"cell": {"a": 7.255, "b": 5.869, "c": 7.888}, "sites": [["Cr", "4a", 0, 0, 0], ["Sn", "4c", 0.092, 0.25, 0.3607], ["B", "4c", 0.2792, 0.25, 0.7705], ["O", "4c", 0.1642, 0.25, 0.9091], ["O", "4c", 0.3978, 0.25, 0.3676], ["O", "8d", 0.162, 0.5469, 0.2012]], "relaxed_in": "r²SCAN+U (U = 1 eV on Cr)", "starting_structure": "a guess, made by putting other elements into another crystal's structure, and relaxing or resizing it with learned potentials"}, "ground_state": {"method": "r²SCAN+U", "program": "our DFT code", "energy_above_hull_meV_per_atom": 0, "magnetic_order": "antiferromagnetic"}, "run_times": {"this_property": ["Our DFT code, r²SCAN+U single point with density of states (28 atoms, 80 k-points, 560-point k-mesh for the density of states, spin-polarised): 2.7 min on 16 vCPUs (AMD EPYC)."]}}